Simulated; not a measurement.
{"formula": "CaGd2O4", "space_group": "Fd-3m", "property": "altermagnetism and spin splitting", "method": {"name": "r²SCAN", "program": "dft", "known_error": "Its classing of a given order agreed with a second analysis for all 137 antiferromagnets in our tests, and r²SCAN overstated the largest splitting by 40% in the one metal that we set against photoemission (Yang et al., arXiv:2405.12575)."}, "notes": ["A mean splitting is over a k-mesh with points where symmetry allows no splitting, which in our tests made it typically 5% too low, and can hide most of a small one.", "The search can miss an order that alternates from cell to cell, which would be no altermagnet. In our tests on 166 altermagnets that such a search had put below all other sorts of order, a missed one cut that lead by over 25% in a quarter of them, and lay below the altermagnet in two.", "The remaining notes are on the crystal's structure and ground state.", "The gap in r²SCAN is typically 20 to 30% too narrow, by our tests.", "r²SCAN can choose the wrong magnetic order, or give one to a crystal that really has none."], "structure": {"origin_choice": 2, "cell": {"a": 9.734}, "sites": [["Ca", "8a", 0.125, 0.125, 0.125], ["Gd", "16d", 0.5, 0.5, 0.5], ["O", "32e", 0.262, 0.262, 0.262]], "relaxed_in": "r²SCAN", "starting_structure": "a calculated one from the Materials Project"}, "values": {"is_altermagnet": true, "largest_spin_moment_within_a_sphere_μB": 6.86, "wave_type": "d", "mean_splitting_in_the_top_1_eV_of_filled_states_eV": 0.042, "mean_splitting_in_the_bottom_1_eV_of_empty_states_eV": 0.024, "largest_splitting_in_those_filled_states_eV": 0.301, "is_clearly_below_other_sorts_of_order": false, "best_other_order_less_best_altermagnet_meV_per_magnetic_atom": 0.0}, "ground_state": {"method": "r²SCAN", "program": "dft", "energy_above_hull_meV_per_atom": 78, "magnetic_order": "antiferromagnetic"}, "notes_on_the_results": {"notes": ["In the calculated order, spins are opposed in 2/3 of the Gd–Gd pairs at 3.44 Å. The real crystal's pattern can be another.", "It is an altermagnet, of d-wave type. No translation or inversion takes one spin's atoms to the other's, but a fourfold screw rotation does. So the two spins' bands are split, with a sign that changes across two surfaces through Γ. Of the orders that were searched, the best that isn't an altermagnet lies within 0.5 meV per Gd of it, which is too close to rank. That compares the best order of each sort on the structure and k-points of the search's rougher runs, and so leaves out what each gains by relaxing.", "The splittings leave out spin–orbit coupling, and are between each band and the same band of the other spin at its k-point. The largest splitting found in the top 1 eV of the filled states is 0.30 eV, between −0.35 and −0.05 eV from the valence top, at a point near k = (0.67, 0.67, 0). Bands are paired in order of energy, which understates a splitting where they cross. Here k is in the reciprocal axes of the conventional cell."]}}